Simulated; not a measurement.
{"formula": "Y3RhIr2In2Ge", "space_group": "Amm2", "property": "Bader charges", "method": {"name": "r²SCAN, with Bader's analysis of the density", "program": "our DFT code", "known_error": "In our tests on over 100 crystals, our DFT code's and VASP's mean charges of an element differed by 0.01 e in the median, and by about 0.3 e at most, in perchlorates, where our DFT code's match a calculation with all the electrons."}, "notes": ["A Bader charge is not an oxidation state: in a salt it's usually smaller, and in an alloy it also counts how the atoms share the space.", "Our own script averages the atoms' charges, and gives any maximum of the density on a bond between two like atoms of a non-metal or metalloid to those atoms.", "Electrons between the atoms, as in an electride, count as an atom's unless the density has a maximum there.", "The values leave out spin–orbit coupling."], "structure": {"cell": {"a": 3.857, "b": 12.906, "c": 7.36}, "sites": [["Y", "2a", 0, 0, 0], ["Y", "4d", 0, 0.2017, 0.3666], ["Rh", "2a", 0, 0, 0.5326], ["Ir", "4e", 0.5, 0.1663, 0.0799], ["In", "4e", 0.5, 0.1233, 0.702], ["Ge", "2b", 0.5, 0, 0.3109]], "relaxed_in": "r²SCAN", "starting_structure": "a calculated one from the Open Quantum Materials Database"}, "values": {"mean_charges_e": {"Y": 1.7, "Rh": -1.18, "Ir": -1.86, "In": 0.02, "Ge": -0.23}, "mean_basin_volumes_Å3": {"Y": 14.8, "Rh": 21.6, "Ir": 27.8, "In": 21.6, "Ge": 18.4}}, "ground_state": {"method": "r²SCAN", "program": "our DFT code", "energy_above_hull_meV_per_atom": 30, "magnetic_order": "none"}, "run_times": {"this_property": ["Our DFT code, r²SCAN single point with Bader charges (9 atoms, 480 k-points): 62 s on 4 vCPUs (AMD EPYC)."]}}